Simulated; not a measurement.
{"formula": "FrP2IO8", "space_group": "C2/m", "property": "electric field gradients and quadrupole couplings", "method": {"name": "r²SCAN", "program": "dft", "known_error": "In our tests on 74 crystals, 83 quadrupole couplings of various elements lay typically 10% from the measured ones, and within 25% four times in five, though small ones can be far off."}, "notes": ["The gradients are for atoms at rest. Vzz is the tensor's principal value of largest size. A coupling is the size of eQVzz/h, for the isotope's tabulated quadrupole moment Q (Stone, IAEA, INDC(NDS)-0833, 2021). A site's number counts its element's sites in the structure's order.", "Spin–orbit coupling is left out, which can move the gradients at and beside I. In our tests it moved some heavy elements' by next to nothing, and Bi's in Bi₂Se₃ by over half.", "We haven't compared a gradient at Fr with measurement, so the known error doesn't cover it.", "The remaining notes are on the crystal's structure and ground state.", "Nearly all the compounds of Fr from which the hull is built are copies of like elements' compounds, so a missing competing phase is likelier than usual.", "The gap in r²SCAN is typically 20 to 30% too narrow, by our tests.", "With spin–orbit coupling a gap in r²SCAN is usually too narrow, so it needn't be nearer the real one than the gap without."], "structure": {"cell": {"a": 8.34, "b": 5.359, "c": 9.167, "beta": 96.59}, "sites": [["Fr", "2a", 0, 0, 0], ["P", "4i", 0.3769, 0, 0.6843], ["I", "2c", 0, 0, 0.5], ["O", "4i", 0.248, 0, 0.5458], ["O", "4i", 0.3164, 0, 0.8297], ["O", "8j", 0.0137, 0.2654, 0.334]], "relaxed_in": "r²SCAN", "starting_structure": "a guess, made by putting other elements into another crystal's structure, with its cell estimated from like compounds, by learned potentials and a fit to DFT's volumes"}, "values": {"sites": {"Fr": {"Vzz_1e21_V_per_m2": -13.2, "asymmetry": 0.62}, "P": {"Vzz_1e21_V_per_m2": -5.32, "asymmetry": 0.09}, "I": {"Vzz_1e21_V_per_m2": -14.0, "asymmetry": 0.13, "Vzz_axis": "along b", "isotope": "127I", "quadrupole_coupling_size_MHz": 233, "highest_NQR_line_MHz": 69.7}, "O1": {"Vzz_1e21_V_per_m2": 12.6, "asymmetry": 0.44, "isotope": "17O", "quadrupole_coupling_size_MHz": 7.78, "highest_NQR_line_MHz": 2.26}, "O2": {"Vzz_1e21_V_per_m2": 7.48, "asymmetry": 0.15, "isotope": "17O", "quadrupole_coupling_size_MHz": 4.63, "highest_NQR_line_MHz": 1.38}, "O3": {"Vzz_1e21_V_per_m2": 12.1, "asymmetry": 0.46, "isotope": "17O", "quadrupole_coupling_size_MHz": 7.47, "highest_NQR_line_MHz": 2.16}}}, "ground_state": {"method": "r²SCAN", "program": "dft", "energy_above_hull_meV_per_atom": 25, "magnetic_order": "none"}, "notes_on_the_results": {"notes": ["By Löwdin's projections, I's p orbital along the axis of Vzz holds 0.88 electrons, and the two across it 0.81 each on average. These counts move charge from anions to cations, so they compare only between sites with like neighbours, and to about 0.03 electron. In our tests an imbalance of under 0.2 electron followed the gradient poorly."]}, "run_times": {"this_property": ["r²SCAN single point with electric field gradients (12 atoms, 196 k-points): 37 s on 4 vCPUs (Intel Xeon).", "r²SCAN single point (12 atoms, 196 k-points): 58 s on 4 vCPUs (Intel Xeon).", "Together these used 6.3 vCPU-minutes."]}}